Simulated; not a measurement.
{"formula": "Cs3RbAg2Sb2", "space_group": "Pm", "property": "spin–orbit splittings at the band edges", "method": {"name": "r²SCAN with spin–orbit coupling", "program": "dft", "known_error": "In our tests on 11 semiconductors with no atom heavier than tellurium, r²SCAN's split-off energies were typically 5% under the measured ones (in Carrier and Wei, arXiv:cond-mat/0403409), while its gaps are usually too narrow, and its spin splittings have had only one test against measurement (Sakano et al., arXiv:1205.3005)."}, "notes": ["The bands, and so the gap, were made self-consistent with spin–orbit coupling, with no atom moved.", "Coordinates of k are in the reciprocal axes of the conventional cell.", "The remaining notes are on the crystal's structure and ground state.", "The gap in r²SCAN+rVV10 is typically 20 to 30% too narrow, by our tests."], "structure": {"cell": {"a": 6.819, "b": 6.637, "c": 7.369, "beta": 106.95}, "sites": [["Cs", "1a", 0, 0, 0], ["Cs", "1a", 0.3551, 0, 0.6737], ["Cs", "1b", 0.0725, 0.5, 0.347], ["Rb", "1b", 0.725, 0.5, 0.6713], ["Ag", "2c", 0.5347, 0.2467, 0.1782], ["Sb", "1a", 0.7811, 0, 0.4342], ["Sb", "1b", 0.3042, 0.5, 0.9175]], "relaxed_in": "r²SCAN+rVV10", "starting_structure": "a calculated one from the Open Quantum Materials Database"}, "values": {"r²SCAN_gap_without_the_coupling_eV": 1.37, "r²SCAN_gap_with_the_coupling_eV": 1.35, "valence_top_at": "near k = (0, 0.08, 0)", "conduction_bottom_at": "zone-boundary point k = (0, 0, 0.5)", "valence_spin_splitting_meV": 16, "valence_spin_splitting_coefficient_α_eV_Å": 0.12, "conduction_spin_splitting_meV": 0, "conduction_spin_splitting_coefficient_α_eV_Å": "under 0.05"}, "ground_state": {"method": "r²SCAN+rVV10", "program": "dft", "energy_above_hull_meV_per_atom": 4, "magnetic_order": "none"}, "notes_on_the_results": {"notes": ["Without the coupling, neither edge is a threefold level that lies clear of the other bands, so no split-off energy is given.", "Spins at the valence edge: the band's two branches lie 16 meV apart. The edge lies 0.079 Å⁻¹ from Γ, where time reversal makes them meet, and 5.2 meV higher than the band there. Near Γ they part by 2αk, with a linear coefficient α of 0.12 eV Å along [0 1 0], 0.07 along [1 0 1], and next to nothing at right angles to both. The spins turn the opposite way to k as k goes round the point, in Dresselhaus's pattern. Their component along any one axis makes up at most 76% of their squared length, with each direction of k weighted by its splitting squared. Rashba's pattern makes up 9% of the spins' squared length, with the same weights.", "Spins at the conduction edge: the band's two branches lie within 1 meV of each other. Near the zone-boundary point k = (0, 0, 0.5) they have no splitting that is linear in k, or one with a coefficient under 0.05 eV Å. The fit gives about 0.039, which is too small to be resolved here."]}, "run_times": {"this_property": ["r²SCAN single point, 2 runs (8 atoms): 20 s (30 k-points) and 49 s (120 k-points) on 4 vCPUs (Intel Xeon).", "r²SCAN single point with band energies (8 atoms, 30 k-points, bands at 84 k-points): 17 s on 16 vCPUs (Intel Xeon).", "r²SCAN single point with band energies (8 atoms, 30 k-points, bands at 19 k-points): 38 s on 4 vCPUs (Intel Xeon).", "r²SCAN+SOC single point with band energies (8 atoms, 30 k-points, with a search for the band edges over many further k-points): 57 s on 16 vCPUs (Intel Xeon).", "Together these used 27 vCPU-minutes."]}}